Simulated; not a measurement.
{"formula": "Ag6V2O5(AsO4)2", "space_group": "C2/c", "property": "phonon spectrum", "method": {"name": "harmonic phonons by finite displacements in r²SCAN", "program": "The DFT code for the forces and phonopy 4.13 for the interpolation, with our own scripts for the force constants and sums", "known_error": "In our tests of r²SCAN on insulators without moments, the highest optical frequency at Γ, without any longitudinal shift, was typically 1.3% from the measured one (91 crystals) and the entropy at 298 K 1.2% (62), with nine in ten within about 6 and 4%, but one soft polar mode was 30% too low."}, "notes": ["The force constants are from frozen waves at 6 distinct wavevectors, on a superlattice that is at least 10 Å across.", "The LO–TO splitting is from Born charges and ε∞ found by perturbation theory with r²SCAN.", "The optical frequencies at Γ are without the shift of the longitudinal modes.", "The sums over the modes are given whether or not the crystal survives to each temperature, and leave out anharmonicity and thermal expansion.", "An instability between the calculated wavevectors could be missed, as could a weak one to a uniform strain.", "The Debye temperature is that of a Debye spectrum with the same mean frequency, and can lie far from the usual one, which rests on the sound waves.", "The dispersion's lines are in the reciprocal axes of the conventional cell, and run from Γ up to the wave that doubles the primitive cell. A point with * is interpolated, which is least sure for the lowest branches, and can make a real mode imaginary. At ζ = 0 the longitudinal modes have their shift for that direction. Only the lowest and the highest modes are listed, and … stands for the rest.", "Wavevectors q are in the reciprocal axes of the conventional cell.", "The remaining notes are on the crystal's structure and ground state.", "r²SCAN puts Cu's and Ag's filled d levels too high, so such a compound's gap is typically 0.8 to 1.5 eV too narrow, and can close."], "values": {"has_imaginary_modes": false, "highest_frequency_cm-1": 907, "optical_frequencies_at_gamma_cm-1": [23, 30, 34, 34, 38, 41, 43, 45, 47, 48, 52, 52, 56, 58, 59, 59, 63, 63, 64, 69, 71, 71, 73, 75, 76, 77, 77, 78, 84, 85, 91, 92, 93, 94, 94, 109, 113, 119, 119, 119, 122, 126, 128, 136, 138, 153, 155, 156, 161, 166, 175, 179, 181, 185, 186, 201, 202, 203, 204, 214, 220, 225, 225, 226, 226, 240, 246, 248, 261, 267, 272, 279, 282, 285, 286, 296, 297, 298, 309, 314, 321, 336, 338, 344, 347, 348, 353, 365, 366, 367, 369, 381, 381, 387, 392, 400, 410, 412, 423, 428, 433, 437, 442, 463, 466, 476, 498, 526, 533, 622, 635, 760, 761, 763, 765, 770, 770, 774, 779, 779, 781, 797, 799, 801, 804, 812, 813, 846, 849, 850, 850, 863, 871, 902, 904], "highest_longitudinal_frequency_at_gamma_cm-1": 905, "frequencies_at_zone_boundary_cm-1": {"q = (1, 0, 0)": [19, 29, 29, 30, 32, 33, 33, 34, 39, 49, 50, 50, 50, 54, 56, 60, 62, 62, 62, 64, 65, 67, 67, 68, 72, 72, 74, 74, 76, 77, 78, 82, 89, 89, 91, 93, 94, 99, 107, 110, 111, 117, 118, 126, 131, 131, 131, 142, 144, 146, 160, 166, 173, 177, 179, 180, 184, 194, 197, 200, 203, 206, 207, 222, 225, 225, 233, 233, 239, 245, 256, 256, 265, 270, 277, 280, 285, 290, 292, 300, 303, 313, 317, 320, 340, 342, 342, 344, 348, 352, 358, 359, 363, 371, 384, 386, 390, 400, 403, 406, 415, 424, 427, 433, 438, 439, 462, 467, 476, 496, 526, 533, 631, 691, 758, 760, 765, 766, 771, 775, 776, 777, 780, 782, 796, 800, 800, 807, 811, 815, 844, 845, 854, 855, 868, 894, 901, 907], "q = (0, 0, 1/2)": [21, 21, 25, 25, 28, 28, 38, 38, 40, 40, 47, 47, 51, 51, 55, 55, 60, 60, 63, 63, 67, 67, 71, 71, 72, 72, 77, 77, 81, 81, 83, 83, 88, 88, 95, 95, 100, 100, 107, 107, 115, 115, 125, 125, 127, 127, 136, 136, 145, 145, 151, 151, 166, 166, 184, 184, 192, 192, 203, 203, 212, 212, 217, 217, 226, 226, 246, 246, 248, 248, 254, 254, 264, 264, 281, 281, 292, 292, 299, 299, 310, 310, 329, 329, 337, 337, 351, 351, 356, 356, 364, 364, 369, 369, 384, 384, 393, 393, 402, 402, 421, 421, 432, 432, 443, 443, 471, 471, 483, 483, 530, 530, 629, 629, 759, 759, 765, 765, 774, 774, 780, 780, 789, 789, 800, 800, 806, 806, 812, 812, 849, 849, 851, 851, 871, 871, 903, 903], "q = (1/2, 1/2, 0)": [22, 29, 30, 32, 36, 38, 39, 40, 45, 46, 48, 49, 50, 53, 57, 58, 60, 60, 62, 65, 65, 66, 68, 69, 71, 71, 74, 76, 76, 78, 79, 80, 81, 85, 86, 89, 94, 99, 108, 117, 119, 123, 127, 130, 133, 135, 144, 145, 150, 154, 156, 157, 165, 170, 172, 174, 178, 183, 184, 190, 193, 203, 209, 214, 217, 219, 220, 230, 233, 249, 254, 256, 261, 268, 276, 278, 281, 291, 292, 294, 297, 305, 310, 314, 332, 341, 345, 346, 353, 356, 365, 367, 373, 378, 384, 387, 391, 400, 402, 408, 412, 421, 427, 428, 432, 435, 465, 472, 480, 488, 523, 527, 617, 633, 761, 762, 763, 764, 767, 771, 780, 786, 788, 792, 795, 796, 797, 797, 799, 801, 861, 861, 874, 876, 881, 892, 897, 898], "q = (1, 0, 1/2)": [24, 24, 29, 29, 32, 32, 36, 36, 43, 43, 50, 50, 52, 52, 56, 56, 63, 63, 67, 67, 70, 70, 71, 71, 72, 72, 74, 74, 80, 80, 84, 84, 87, 87, 94, 94, 106, 106, 109, 109, 113, 113, 121, 121, 129, 129, 134, 134, 140, 140, 146, 146, 169, 169, 180, 180, 190, 190, 202, 202, 212, 212, 220, 220, 233, 233, 244, 244, 253, 253, 257, 257, 263, 263, 274, 274, 292, 292, 292, 292, 301, 301, 316, 316, 340, 340, 348, 348, 350, 350, 357, 357, 368, 368, 384, 384, 396, 396, 402, 402, 421, 421, 430, 430, 438, 438, 472, 472, 479, 479, 530, 530, 657, 657, 759, 759, 766, 766, 775, 775, 778, 778, 787, 787, 799, 799, 802, 802, 810, 810, 844, 844, 853, 853, 881, 881, 903, 903], "q = (1/2, 1/2, 1/2)": [26, 26, 30, 33, 38, 40, 41, 44, 45, 46, 47, 52, 52, 53, 56, 58, 60, 62, 63, 64, 69, 69, 69, 69, 72, 72, 74, 75, 77, 77, 77, 82, 85, 85, 89, 96, 102, 106, 110, 113, 115, 116, 127, 131, 131, 133, 137, 139, 146, 148, 155, 158, 161, 162, 166, 171, 175, 181, 188, 193, 210, 210, 214, 216, 219, 227, 234, 238, 244, 251, 255, 257, 258, 265, 266, 273, 278, 285, 290, 291, 298, 301, 310, 314, 339, 341, 342, 346, 353, 357, 366, 367, 372, 380, 384, 388, 388, 399, 403, 405, 415, 419, 429, 429, 432, 432, 475, 476, 476, 476, 525, 526, 624, 625, 760, 763, 763, 764, 774, 776, 778, 780, 788, 792, 792, 794, 797, 799, 799, 801, 861, 861, 872, 880, 882, 888, 896, 899]}, "dispersion_cm-1": {"(ζ, 0, 0)": {"ζ = 0": [0, 0, 0, 24, 30, 34, 34, 40, 41, 43, 46, 47, 48, 52, 52, 56, 59, "…", 850, 871, 899, 902, 904], "ζ = 1/2*": [14, 15, 25, 31, 31, 34, 35, 39, 43, 44, 46, 49, 50, 52, 53, "…", 853, 869, 896, 901, 906], "ζ = 1": [19, 29, 29, 30, 32, 33, 33, 34, 39, 49, 50, 50, 51, 54, 56, "…", 855, 868, 894, 901, 907]}, "(0, ζ, 0)": {"ζ = 0": [0, 0, 0, 23, 31, 34, 34, 39, 42, 43, 45, 47, 49, 52, 53, 56, 58, "…", 863, 871, 891, 904, 905], "ζ = 1/2*": [22, 29, 30, 31, 36, 39, 40, 41, 43, 46, 46, 51, 52, 54, 55, "…", 878, 882, 889, 897, 899], "ζ = 1": [19, 29, 29, 30, 32, 33, 33, 34, 39, 49, 50, 50, 51, 54, 56, "…", 855, 868, 894, 901, 907]}, "(0, 0, ζ)": {"ζ = 0": [0, 0, 0, 23, 30, 34, 34, 39, 41, 43, 47, 48, 51, 52, 52, 56, 58, "…", 851, 871, 872, 902, 904], "ζ = 1/4*": [10, 13, 24, 29, 31, 34, 34, 36, 40, 43, 44, 48, 50, 53, 54, 54, "…", 851, 871, 872, 902, 904], "ζ = 1/2": [21, 21, 25, 25, 28, 28, 38, 38, 40, 40, 47, 47, 51, 51, 55, 55, 60, 60, 63, 63, 67, 67, 71, 71, 72, 72, 77, 77, 81, 81, "…", 812, 812, 849, 849, 851, 851, 871, 871, 903, 903]}}, "density_of_states": {"bin_width_cm-1": 50, "percent_of_modes": [9, 18, 9, 8, 7, 8, 6, 7, 6, 3, 1, 0, 1, 0, 0, 10, 2, 5, 1]}, "mean_frequency_cm-1": 320, "mean_frequency_by_element_cm-1": {"Ag": 79, "V": 356, "As": 315, "O": 426}, "debye_temperature_of_the_mean_frequency_K": 613, "widest_gap_cm-1": 84, "branch_groups": [{"branches": 106, "range_cm-1": [0, 451], "kinetic_energy_percent": {"O": 49, "Ag": 34}}, {"branches": 4, "range_cm-1": [462, 498], "kinetic_energy_percent": {"O": 87}}, {"branches": 2, "range_cm-1": [523, 533], "kinetic_energy_percent": {"O": 69, "V": 30}}, {"branches": 2, "range_cm-1": [617, 696], "kinetic_energy_percent": {"O": 79, "V": 18}}, {"branches": 16, "range_cm-1": [758, 817], "kinetic_energy_percent": {"O": 84, "As": 13}}, {"branches": 8, "range_cm-1": [844, 907], "kinetic_energy_percent": {"O": 75, "V": 24}}], "zero_point_energy_meV_per_atom": 59.5, "vibrational_free_energy_meV_per_atom": {"50 K": 59, "100 K": 54, "200 K": 38, "298 K": 13, "600 K": -99, "1000 K": -304}, "vibrational_entropy_J_per_K_mol_atoms": {"50 K": 4.7, "100 K": 10.8, "200 K": 20.5, "298 K": 27.8, "600 K": 42.9, "1000 K": 55.0}, "isochoric_heat_capacity_J_per_K_mol_atoms": {"50 K": 6.5, "100 K": 11.2, "200 K": 16.7, "298 K": 19.7, "600 K": 23.1, "1000 K": 24.2}, "isochoric_specific_heat_at_298_K_J_per_g_K": 0.409, "mean_on_site_force_constant_N_per_m": {"Ag": 60, "V": 609, "As": 718, "O": 231}, "rms_displacement_along_one_axis_at_298_K_Å": {"Ag": 0.163, "V": 0.103, "As": 0.1, "O": 0.128}, "rms_displacement_along_one_axis_at_0_K_Å": {"Ag": 0.052, "V": 0.043, "As": 0.039, "O": 0.064}, "rms_displacement_by_axis_at_298_K_Å": {"Ag": {"a": 0.15, "b": 0.154, "c": 0.184}, "V": {"a": 0.09, "b": 0.111, "c": 0.104}, "As": {"a": 0.095, "b": 0.107, "c": 0.091}, "O": {"a": 0.124, "b": 0.135, "c": 0.121}}}, "structure": {"cell": {"a": 18.804, "b": 5.377, "c": 12.987, "beta": 112.18}, "sites": [["Ag", "8f", 0.0014, 0.0222, 0.3887], ["Ag", "8f", 0.2002, 0.019, 0.457], ["Ag", "8f", 0.2069, 0.0181, 0.2021], ["V", "8f", 0.0912, 0.465, 0.7704], ["As", "8f", 0.1203, 0.5003, 0.5386], ["O", "4e", 0, 0.3753, 0.25], ["O", "8f", 0.0676, 0.4118, 0.1136], ["O", "8f", 0.0881, 0.3419, 0.9159], ["O", "8f", 0.1028, 0.1706, 0.7386], ["O", "8f", 0.1154, 0.1886, 0.5193], ["O", "8f", 0.1741, 0.3873, 0.3245], ["O", "8f", 0.2119, 0.4017, 0.1084]], "relaxed_in": "r²SCAN", "starting_structure": "a calculated one from the Materials Project"}, "ground_state": {"method": "r²SCAN", "program": "dft", "energy_above_hull_meV_per_atom": 4, "magnetic_order": "none"}, "notes_on_the_results": {"notes": ["The zone's boundary is listed only where a wave doubles the cell. The softest mode there has 87% of its kinetic energy on Ag, and moves the atoms mostly along c. Ag moves furthest."]}, "run_times": {"this_property": ["r²SCAN single point, 316 runs: from 37 s (46 atoms, 48 k-points) to 5.8 min (92 atoms, 24 k-points) on 16 vCPUs, summing to 13 h.", "r²SCAN DFPT permittivity and Born charges with their ground state (46 atoms, 36 k-points, further k-points of its own for the field's response): 2.8 min on 16 vCPUs (Intel Xeon).", "phonopy, phonon spectrum and thermal properties from given force constants (46 atoms): 19 s on 4 vCPUs (AMD EPYC).", "phonopy, phonon density of states from given force constants (46 atoms): 7 s on 4 vCPUs (AMD EPYC).", "phonopy, phonon dispersion from given force constants (46 atoms): 2 s on 4 vCPUs (AMD EPYC).", "Together these used 216 vCPU-hours."]}}